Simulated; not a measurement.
{"material": "ZrC on SiGe(001)", "family": "metallic compounds on silicon and germanium", "design": {"semiconductor": "SiGe", "face": "(001)", "contact": "ZrC"}, "name": "ZrC on SiGe(001)", "semiconductor": "SiGe", "semiconductor_face": "(001)", "contact": "ZrC", "contact_structure": "rock salt", "contact_space_group": "Fm-3m", "spin": "none, so any magnetic order is left out", "terminating_element": null, "segregated_element": null, "method": "Periodic cells of alternating semiconductor and contact, each with two interfaces and its own orientation of the contact, which takes the strain. The learned potential PET-MAD chose each cell's endings and arrangement. Our DFT code then relaxed all but the semiconductor's middle in r²SCAN (PAW, 480 eV). A barrier joins r²SCAN's Fermi level to the bulk's HSE06 band edges through the electrostatic potential in that middle, with spin–orbit coupling in the valence edge. It and the interface energy are means of the cell's two interfaces. The interface energy is against the bulk semiconductor and the strained contact, whose strain energy is the learned potential's, at the chemical potentials given, which are in the middle of any range that is left free, and against the pure element for any added atoms. That with no reservoir has each cell at the potentials that favour it least, of those that the two crystals allow. A relaxation has settled once its forces are under 0.12 eV/Å and the next step promises under 0.03 eV, or once they are under 0.35 eV/Å and two steps have gained under 0.03 eV.", "check_against_measurements": {"summary": "This method failed its comparison with measurements on such contacts. Against published barriers of 12 compound contacts on Si and Ge, half of them sputtered nitrides and most with one reading, it was 0.30 eV off (root mean square). The difference between two contacts was 0.36 eV off, which is worse than the 0.26 eV of predicting none, and had the right sign in only 7 of 18 pairs that differ by 0.2 eV or more. Three of the nitrides, including the worst miss, had an amorphous layer at the interface, which the calculation lacks, but it fails without them too. SiGe and interface energies are unchecked. So these values are this method's, and aren't known to be a real contact's.", "properties": {}}, "notes": ["every interface is clean and at 0 K; the search lets the outer 3 to 4 Å of each crystal mix, which for a reactive metal can take up most or all of the contact, as that may be only 11 Å thick", "the search is short and can miss the lowest arrangement, and the barriers have no image lowering or band bending", "the k-mesh is shifted to leave out the zone's centre, so states at a band's very edge aren't sampled; a negative barrier means that the Fermi level lies in the band, and its size is rough", "VASP supplied the band edges' small steps from the k-mesh to the true extrema, and the spin–orbit shift", "SiGe is an ordered crystal, which stands for the alloy with equal parts"], "caution": "Some of these results are doubtful; see the notes after them.", "electron_barrier_eV": 0.58, "hole_barrier_eV": 0.45, "hse06_band_gap_eV": 1.03, "interface_energy_J_per_m2": 1.03, "interface_energy_with_no_reservoir_J_per_m2": 1.85, "values_are": "means over the cells", "cells_without_a_result": 0, "barrier_standard_error_eV": 0.11, "barrier_standard_error_is": "from the difference between a cell's two interfaces", "chemical_potentials_against_the_elements_eV": {"Si": 0.01, "Ge": 0.01, "Zr": -1.07, "C": -1.07}, "cells": [{"contact_face": "(111)", "contact_strains_percent": [-0.1, -3.9], "area_angstrom2": 46.1, "formula": "C20Ge24Si24Zr27", "electron_barrier_eV": 0.63, "hole_barrier_eV": 0.41, "interface_energy_J_per_m2": 0.85, "rough_electron_barriers_at_the_semiconductors_upper_and_lower_faces_from_the_field_in_its_middle_eV": [0.94, 0.31], "depth_of_the_deepest_atom_whose_bonding_differs_from_the_bulks_angstrom": 4.2, "k_mesh": [6, 4, 1], "largest_force_eV_per_angstrom": 0.091, "relaxation_settled": true, "thickest_mixed_layer_angstrom": 0.8, "contact_atoms": 47, "contact_atoms_over_3.6_angstrom_from_the_semiconductors": 34, "structure_from_the_learned_potential": {"lattice_angstrom": [[3.921, 3.921, 0.0], [-7.841, 3.921, 0.0], [3.973, 0.292, 35.77]], "species": ["Zr", "Zr", "Zr", "Zr", "Zr", "C", "C", "C", "C", "C", "Zr", "Zr", "Zr", "Zr", "Zr", "Ge", "Ge", "Ge", "Ge", "Zr", "Si", "Si", "Si", "Ge", "Ge", "Ge", "Si", "Si", "Si", "Ge", "Ge", "Ge", "Si", "Si", "Si", "Ge", "Ge", "Ge", "Si", "Si", "Si", "Ge", "Ge", "Ge", "Si", "Si", "Si", "Ge", "Ge", "Ge", "Si", "Si", "Si", "Ge", "Ge", "Ge", "Si", "Si", "Si", "Ge", "Zr", "Ge", "Si", "Si", "Si", "Zr", "Zr", "Zr", "Zr", "Zr", "C", "C", "C", "C", "C", "Zr", "Zr", "Zr", "Zr", "Zr", "C", "C", "C", "C", "C", "Zr", "Zr", "Zr", "Zr", "Zr", "C", "C", "C", "C", "C"], "cartesian_positions_angstrom": [[-1.995, 3.892, -15.799], [-5.138, 3.125, -15.785], [1.151, 4.67, -15.783], [-4.35, 6.258, -15.748], [0.365, 1.535, -15.747], [-3.283, 2.596, -14.343], [-2.53, 5.754, -14.326], [-0.148, 3.347, -14.315], [-5.668, 4.947, -14.252], [2.977, 4.144, -14.238], [-0.701, 5.199, -13.202], [-3.819, 4.413, -13.126], [-1.491, 2.049, -13.102], [1.64, 2.849, -13.047], [-6.943, 3.606, -13.011], [0.745, 4.719, -10.919], [-4.667, 3.006, -10.908], [-4.119, 6.056, -10.684], [0.144, 1.63, -10.676], [-1.95, 3.974, -10.475], [1.932, 1.956, -9.115], [-1.771, 1.644, -9.184], [-2.214, 6.219, -9.149], [-1.948, 3.936, -7.733], [1.982, 3.829, -7.601], [-5.9, 4.031, -7.582], [-3.889, 3.916, -6.273], [-0.002, 0.002, -6.21], [-0.018, 3.927, -6.27], [-3.921, 5.881, -4.852], [0.0, 1.96, -4.852], [-3.921, 1.96, -4.852], [-1.96, 1.96, -3.465], [-1.96, 5.881, -3.465], [1.96, 1.96, -3.465], [-1.96, 3.921, -2.079], [-5.881, 3.921, -2.079], [1.96, 3.921, -2.079], [0.0, 0.0, -0.693], [0.0, 3.921, -0.693], [-3.921, 3.921, -0.693], [0.0, 1.96, 0.693], [-3.921, 1.96, 0.693], [-3.921, 5.881, 0.693], [-1.96, 5.881, 2.079], [1.96, 1.96, 2.079], [-1.96, 1.96, 2.079], [-5.881, 3.921, 3.465], [1.96, 3.921, 3.465], [-1.96, 3.921, 3.465], [0.0, 3.921, 4.852], [-3.921, 3.921, 4.852], [0.0, 0.0, 4.852], [-4.07, 1.997, 6.254], [-4.021, 5.864, 6.209], [-0.01, 1.921, 6.279], [-5.79, 4.891, 7.583], [-2.155, 6.342, 7.6], [-2.768, 2.411, 8.255], [2.101, 4.009, 8.434], [-0.046, 2.236, 8.977], [-2.316, 4.532, 9.376], [-3.518, 7.479, 9.661], [-5.203, 5.691, 9.743], [0.146, 4.857, 9.795], [2.038, 4.176, 11.747], [-4.24, 2.693, 11.855], [-1.108, 3.488, 11.868], [-3.483, 5.791, 11.887], [-6.629, 4.983, 11.915], [-2.439, 2.126, 13.016], [0.701, 2.927, 13.058], [-1.61, 5.289, 13.066], [-4.785, 4.479, 13.11], [-4.022, 7.6, 13.119], [-0.61, 1.606, 14.517], [0.197, 4.748, 14.522], [-5.31, 6.316, 14.541], [-6.09, 3.177, 14.55], [-2.948, 3.963, 14.546], [-3.485, 5.771, 15.886], [-4.263, 2.645, 15.879], [2.003, 4.217, 15.874], [-6.63, 4.995, 15.885], [-1.131, 3.43, 15.872], [0.688, 2.9, 17.259], [-4.015, 7.601, 17.268], [-1.66, 5.254, 17.271], [-2.445, 2.118, 17.264], [-4.8, 4.466, 17.274], [-5.326, 6.286, 18.66], [-6.115, 3.148, 18.666], [0.161, 4.728, 18.656], [-0.618, 1.588, 18.653], [-2.979, 3.936, 18.665]]}, "structure_relaxed_in_r2scan": {"lattice_angstrom": [[3.921, 3.921, 0.0], [-7.841, 3.921, 0.0], [3.975, 0.319, 35.7]], "species": ["Zr", "Zr", "Zr", "Zr", "Zr", "C", "C", "C", "C", "C", "Zr", "Zr", "Zr", "Zr", "Zr", "Ge", "Ge", "Ge", "Ge", "Zr", "Si", "Si", "Si", "Ge", "Ge", "Ge", "Si", "Si", "Si", "Ge", "Ge", "Ge", "Si", "Si", "Si", "Ge", "Ge", "Ge", "Si", "Si", "Si", "Ge", "Ge", "Ge", "Si", "Si", "Si", "Ge", "Ge", "Ge", "Si", "Si", "Si", "Ge", "Ge", "Ge", "Si", "Si", "Si", "Ge", "Zr", "Ge", "Si", "Si", "Si", "Zr", "Zr", "Zr", "Zr", "Zr", "C", "C", "C", "C", "C", "Zr", "Zr", "Zr", "Zr", "Zr", "C", "C", "C", "C", "C", "Zr", "Zr", "Zr", "Zr", "Zr", "C", "C", "C", "C", "C"], "cartesian_positions_angstrom": [[-2.001, 3.881, -15.785], [-5.141, 3.112, -15.767], [1.147, 4.657, -15.768], [-4.351, 6.241, -15.732], [0.366, 1.518, -15.727], [-3.289, 2.579, -14.317], [-2.532, 5.739, -14.307], [-0.146, 3.329, -14.289], [-5.665, 4.926, -14.235], [2.971, 4.134, -14.21], [-0.709, 5.175, -13.185], [-3.82, 4.402, -13.084], [-1.495, 2.039, -13.08], [1.638, 2.834, -13.013], [-6.938, 3.583, -12.966], [0.683, 4.622, -10.896], [-4.727, 2.945, -10.955], [-4.13, 6.036, -10.707], [0.124, 1.675, -10.635], [-2.029, 4.012, -10.442], [1.943, 1.98, -9.111], [-1.84, 1.664, -9.201], [-2.234, 6.28, -9.164], [-1.918, 3.93, -7.73], [1.99, 3.852, -7.602], [-5.89, 4.051, -7.565], [-3.868, 3.917, -6.274], [0.002, 0.005, -6.204], [-0.003, 3.923, -6.263], [-3.921, 5.881, -4.852], [0.0, 1.96, -4.852], [-3.921, 1.96, -4.852], [-1.96, 1.96, -3.465], [-1.96, 5.881, -3.465], [1.96, 1.96, -3.465], [-1.96, 3.921, -2.079], [-5.881, 3.921, -2.079], [1.96, 3.921, -2.079], [0.0, 0.0, -0.693], [0.0, 3.921, -0.693], [-3.921, 3.921, -0.693], [0.0, 1.96, 0.693], [-3.921, 1.96, 0.693], [-3.921, 5.881, 0.693], [-1.96, 5.881, 2.079], [1.96, 1.96, 2.079], [-1.96, 1.96, 2.079], [-5.881, 3.921, 3.465], [1.96, 3.921, 3.465], [-1.96, 3.921, 3.465], [0.0, 3.921, 4.852], [-3.921, 3.921, 4.852], [0.0, 0.0, 4.852], [-4.093, 1.99, 6.243], [-3.995, 5.87, 6.214], [-0.016, 1.931, 6.291], [-5.776, 4.895, 7.543], [-2.143, 6.339, 7.644], [-2.73, 2.343, 8.187], [2.112, 3.964, 8.431], [-0.062, 2.224, 8.997], [-2.269, 4.46, 9.397], [-3.525, 7.471, 9.68], [-5.225, 5.659, 9.73], [0.152, 4.876, 9.796], [2.03, 4.195, 11.763], [-4.252, 2.704, 11.856], [-1.106, 3.484, 11.891], [-3.491, 5.793, 11.888], [-6.64, 4.991, 11.914], [-2.46, 2.142, 13.026], [0.697, 2.934, 13.068], [-1.625, 5.293, 13.073], [-4.795, 4.492, 13.119], [-4.027, 7.595, 13.119], [-0.612, 1.605, 14.541], [0.185, 4.751, 14.551], [-5.317, 6.32, 14.557], [-6.106, 3.183, 14.563], [-2.963, 3.964, 14.567], [-3.493, 5.782, 15.879], [-4.271, 2.649, 15.872], [1.994, 4.223, 15.861], [-6.636, 5.0, 15.876], [-1.14, 3.438, 15.862], [0.684, 2.904, 17.243], [-4.02, 7.608, 17.254], [-1.666, 5.262, 17.253], [-2.451, 2.126, 17.246], [-4.804, 4.472, 17.258], [-5.326, 6.296, 18.634], [-6.117, 3.158, 18.642], [0.157, 4.738, 18.632], [-0.621, 1.595, 18.627], [-2.984, 3.946, 18.643]]}}, {"contact_face": "(110)", "contact_strains_percent": [1.9, -3.9], "area_angstrom2": 92.2, "formula": "C44Ge53Si60Zr50", "electron_barrier_eV": 0.52, "hole_barrier_eV": 0.52, "interface_energy_J_per_m2": 1.1, "k_mesh": [4, 2, 1], "largest_force_eV_per_angstrom": 0.04, "relaxation_settled": true, "thickest_mixed_layer_angstrom": 0.6, "contact_atoms": 94, "contact_atoms_over_3.6_angstrom_from_the_semiconductors": 51, "structure_from_the_learned_potential": {"lattice_angstrom": [[7.841, 0.0, 0.0], [0.0, 11.762, 0.0], [0.767, -4.636, 39.74]], "species": ["Zr", "Zr", "Zr", "Zr", "Zr", "Zr", "C", "C", "C", "C", "C", "C", "Zr", "Zr", "Zr", "C", "Zr", "Zr", "C", "C", "Zr", "C", "C", "Si", "Si", "Si", "Si", "Si", "Zr", "Ge", "Ge", "Ge", "Ge", "Si", "Ge", "Si", "Si", "Si", "Si", "Si", "Si", "Ge", "Ge", "Ge", "Ge", "Ge", "Ge", "Si", "Si", "Si", "Si", "Si", "Si", "Ge", "Ge", "Ge", "Ge", "Ge", "Ge", "Si", "Si", "Si", "Si", "Si", "Si", "Ge", "Ge", "Ge", "Ge", "Ge", "Ge", "Si", "Si", "Si", "Si", "Si", "Si", "Ge", "Ge", "Ge", "Ge", "Ge", "Ge", "Si", "Si", "Si", "Si", "Si", "Si", "Ge", "Ge", "Ge", "Ge", "Ge", "Ge", "Si", "Si", "Si", "Si", "Si", "Si", "Ge", "Ge", "Ge", "Ge", "Ge", "Ge", "Si", "Si", "Si", "Si", "Si", "Si", "Ge", "Ge", "Ge", "Ge", "Ge", "Ge", "Si", "Si", "Si", "Si", "Si", "Si", "Ge", "Ge", "Ge", "Ge", "Ge", "Ge", "Si", "Zr", "Si", "Si", "Si", "Si", "Si", "Zr", "C", "C", "C", "Zr", "Zr", "Zr", "Zr", "Zr", "C", "C", "C", "C", "C", "C", "Zr", "Zr", "Zr", "Zr", "Zr", "Zr", "Zr", "Zr", "Zr", "Zr", "Zr", "Zr", "C", "C", "C", "C", "C", "C", "Zr", "Zr", "Zr", "Zr", "Zr", "Zr", "C", "C", "C", "C", "C", "C", "Zr", "Zr", "Zr", "Zr", "Zr", "Zr", "C", "C", "C", "C", "C", "C", "Zr", "Zr", "Zr", "Zr", "Zr", "Zr", "C", "C", "C", "C", "C", "C"], "cartesian_positions_angstrom": [[2.332, 5.624, -15.009], [7.446, 7.691, -14.978], [7.505, 1.768, -14.984], [4.848, 9.6, -14.976], [4.914, 3.704, -14.97], [2.253, 11.557, -14.911], [6.175, 11.569, -14.868], [3.567, 1.77, -14.83], [0.959, 9.578, -14.826], [0.976, 3.718, -14.817], [3.562, 7.622, -14.816], [6.235, 5.689, -14.774], [2.288, 2.759, -13.304], [4.904, 0.774, -13.285], [2.234, 8.612, -13.296], [3.664, 4.613, -13.261], [7.431, 10.605, -13.261], [4.89, 6.638, -13.263], [6.216, 2.744, -13.202], [3.474, 10.573, -13.19], [7.518, 4.674, -13.14], [6.083, 8.657, -13.111], [1.013, 0.773, -13.082], [2.412, 5.565, -12.214], [4.904, 9.866, -12.204], [7.416, 1.611, -12.19], [7.471, 7.751, -12.137], [4.944, 3.745, -12.14], [2.25, 11.493, -11.557], [3.988, 1.878, -10.644], [0.072, 9.699, -10.59], [7.728, 5.406, -10.391], [3.82, 6.458, -10.309], [7.814, 2.754, -10.21], [4.015, 9.016, -10.155], [2.003, 2.095, -9.184], [1.972, 9.767, -9.068], [5.874, 2.024, -9.07], [5.802, 5.824, -9.009], [1.843, 5.951, -9.011], [6.028, 9.667, -9.002], [1.984, 0.067, -7.745], [5.916, 11.744, -7.731], [2.0, 3.972, -7.635], [5.778, 3.9, -7.589], [5.954, 7.76, -7.577], [1.905, 7.859, -7.566], [3.945, 0.006, -6.303], [3.886, 3.922, -6.188], [3.936, 7.841, -6.253], [0.018, 0.006, -6.294], [-0.022, 3.916, -6.279], [0.001, 7.838, -6.17], [3.921, 1.96, -4.852], [3.921, 5.881, -4.852], [3.921, 9.802, -4.852], [0.0, 1.96, -4.852], [0.0, 5.881, -4.852], [0.0, 9.802, -4.852], [5.881, 9.802, -3.465], [5.881, 1.96, -3.465], [5.881, 5.881, -3.465], [1.96, 9.802, -3.465], [1.96, 1.96, -3.465], [1.96, 5.881, -3.465], [5.881, 0.0, -2.079], [5.881, 3.921, -2.079], [5.881, 7.841, -2.079], [1.96, 0.0, -2.079], [1.96, 3.921, -2.079], [1.96, 7.841, -2.079], [0.0, 7.841, -0.693], [0.0, 0.0, -0.693], [0.0, 3.921, -0.693], [3.921, 7.841, -0.693], [3.921, 0.0, -0.693], [3.921, 3.921, -0.693], [0.0, 9.802, 0.693], [0.0, 1.96, 0.693], [0.0, 5.881, 0.693], [3.921, 9.802, 0.693], [3.921, 1.96, 0.693], [3.921, 5.881, 0.693], [1.96, 5.881, 2.079], [1.96, 9.802, 2.079], [1.96, 1.96, 2.079], [5.881, 5.881, 2.079], [5.881, 9.802, 2.079], [5.881, 1.96, 2.079], [1.96, 7.841, 3.465], [1.96, 0.0, 3.465], [1.96, 3.921, 3.465], [5.881, 7.841, 3.465], [5.881, 0.0, 3.465], [5.881, 3.921, 3.465], [3.921, 3.921, 4.852], [3.921, 7.841, 4.852], [3.921, 0.0, 4.852], [7.841, 3.921, 4.852], [7.841, 7.841, 4.852], [7.841, 0.0, 4.852], [3.865, 5.896, 6.241], [3.895, 9.796, 6.26], [3.935, 1.952, 6.235], [7.849, 5.887, 6.246], [7.862, 9.783, 6.254], [7.888, 1.963, 6.226], [5.848, 5.896, 7.56], [5.924, 1.914, 7.571], [5.881, 9.777, 7.605], [1.988, 1.984, 7.654], [1.931, 5.926, 7.717], [1.95, 9.765, 7.719], [5.859, 3.907, 8.86], [6.004, 11.729, 8.977], [5.772, 7.817, 8.979], [1.983, 0.017, 9.041], [2.015, 3.943, 9.085], [1.849, 7.839, 9.25], [7.753, 4.008, 10.279], [4.041, 11.713, 10.289], [4.051, 3.897, 10.425], [0.055, 11.695, 10.501], [3.923, 7.744, 10.542], [7.556, 7.864, 10.555], [7.683, 2.13, 11.656], [4.289, 9.819, 11.694], [4.244, 1.846, 11.712], [7.156, 5.8, 11.732], [4.466, 5.749, 11.969], [6.82, 9.495, 12.238], [2.051, 2.242, 12.592], [0.533, 11.707, 13.221], [5.882, 1.993, 13.618], [2.957, 10.01, 13.72], [3.005, 4.087, 13.734], [0.439, 6.092, 13.831], [5.627, 7.901, 13.869], [5.649, 5.017, 14.714], [7.04, 0.923, 14.707], [1.708, 4.982, 14.731], [4.268, 8.919, 14.758], [3.046, 6.945, 14.82], [0.358, 8.778, 14.819], [3.156, 1.129, 14.82], [0.445, 2.995, 14.846], [5.632, 10.799, 14.872], [4.359, 5.945, 16.363], [1.767, 2.027, 16.363], [6.932, 3.979, 16.36], [6.966, 9.854, 16.394], [1.723, 7.89, 16.397], [4.35, 0.047, 16.402], [5.702, 1.986, 16.519], [0.404, 0.089, 16.53], [3.021, 4.029, 16.538], [3.054, 9.829, 16.557], [0.445, 5.89, 16.56], [5.607, 7.934, 16.598], [3.031, 6.914, 18.151], [3.044, 1.046, 18.122], [0.422, 8.882, 18.126], [5.648, 4.954, 18.109], [0.428, 2.999, 18.144], [5.655, 10.844, 18.157], [1.725, 10.846, 18.112], [1.733, 4.953, 18.11], [6.971, 1.036, 18.092], [4.325, 8.891, 18.122], [6.95, 6.917, 18.117], [4.354, 2.999, 18.098], [0.417, 5.941, 19.829], [0.43, 0.06, 19.828], [5.65, 7.897, 19.837], [3.047, 3.978, 19.822], [5.651, 2.025, 19.817], [3.029, 9.868, 19.829], [6.959, 9.86, 19.798], [6.96, 3.976, 19.791], [4.346, 0.065, 19.796], [1.729, 7.896, 19.794], [4.343, 5.934, 19.796], [1.73, 2.021, 19.792], [5.648, 4.962, 21.471], [5.66, 10.843, 21.476], [3.033, 6.918, 21.483], [0.426, 3.0, 21.474], [3.035, 1.043, 21.467], [0.425, 8.882, 21.471], [4.34, 8.883, 21.495], [4.349, 2.993, 21.498], [1.731, 10.848, 21.499], [6.954, 6.917, 21.494], [1.73, 4.953, 21.496], [6.96, 1.044, 21.502], [3.029, 3.971, 23.155], [3.035, 9.852, 23.146], [0.424, 5.951, 23.16], [5.658, 2.021, 23.146], [0.436, 0.08, 23.183], [5.642, 7.898, 23.153], [1.729, 7.901, 23.17], [1.726, 2.025, 23.198], [6.972, 9.858, 23.159], [4.329, 5.941, 23.172], [6.954, 3.975, 23.182], [4.352, 0.063, 23.17]]}, "structure_relaxed_in_r2scan": {"lattice_angstrom": [[7.841, 0.0, 0.0], [0.0, 11.762, 0.0], [0.774, -4.69, 39.75]], "species": ["Zr", "Zr", "Zr", "Zr", "Zr", "Zr", "C", "C", "C", "C", "C", "C", "Zr", "Zr", "Zr", "C", "Zr", "Zr", "C", "C", "Zr", "C", "C", "Si", "Si", "Si", "Si", "Si", "Zr", "Ge", "Ge", "Ge", "Ge", "Si", "Ge", "Si", "Si", "Si", "Si", "Si", "Si", "Ge", "Ge", "Ge", "Ge", "Ge", "Ge", "Si", "Si", "Si", "Si", "Si", "Si", "Ge", "Ge", "Ge", "Ge", "Ge", "Ge", "Si", "Si", "Si", "Si", "Si", "Si", "Ge", "Ge", "Ge", "Ge", "Ge", "Ge", "Si", "Si", "Si", "Si", "Si", "Si", "Ge", "Ge", "Ge", "Ge", "Ge", "Ge", "Si", "Si", "Si", "Si", "Si", "Si", "Ge", "Ge", "Ge", "Ge", "Ge", "Ge", "Si", "Si", "Si", "Si", "Si", "Si", "Ge", "Ge", "Ge", "Ge", "Ge", "Ge", "Si", "Si", "Si", "Si", "Si", "Si", "Ge", "Ge", "Ge", "Ge", "Ge", "Ge", "Si", "Si", "Si", "Si", "Si", "Si", "Ge", "Ge", "Ge", "Ge", "Ge", "Ge", "Si", "Zr", "Si", "Si", "Si", "Si", "Si", "Zr", "C", "C", "C", "Zr", "Zr", "Zr", "Zr", "Zr", "C", "C", "C", "C", "C", "C", "Zr", "Zr", "Zr", "Zr", "Zr", "Zr", "Zr", "Zr", "Zr", "Zr", "Zr", "Zr", "C", "C", "C", "C", "C", "C", "Zr", "Zr", "Zr", "Zr", "Zr", "Zr", "C", "C", "C", "C", "C", "C", "Zr", "Zr", "Zr", "Zr", "Zr", "Zr", "C", "C", "C", "C", "C", "C", "Zr", "Zr", "Zr", "Zr", "Zr", "Zr", "C", "C", "C", "C", "C", "C"], "cartesian_positions_angstrom": [[2.332, 5.702, -15.04], [7.422, 7.774, -15.025], [7.494, 1.852, -15.017], [4.826, 9.649, -14.987], [4.905, 3.756, -14.985], [2.255, 11.626, -14.932], [6.176, 11.654, -14.894], [3.565, 1.84, -14.856], [0.942, 9.645, -14.855], [0.976, 3.786, -14.837], [3.538, 7.688, -14.848], [6.22, 5.773, -14.811], [2.273, 2.838, -13.334], [4.924, 0.837, -13.309], [2.199, 8.697, -13.307], [3.675, 4.656, -13.279], [7.42, 10.639, -13.268], [4.881, 6.696, -13.304], [6.222, 2.829, -13.225], [3.474, 10.64, -13.258], [7.506, 4.791, -13.141], [6.041, 8.749, -13.191], [1.014, 0.862, -13.101], [2.397, 5.588, -12.234], [4.885, 9.976, -12.213], [7.394, 1.661, -12.184], [7.386, 7.792, -12.198], [4.974, 3.825, -12.108], [2.224, 11.536, -11.611], [3.992, 1.912, -10.669], [0.088, 9.696, -10.618], [7.774, 5.235, -10.352], [3.795, 6.433, -10.284], [7.832, 2.703, -10.147], [4.02, 9.005, -10.198], [2.028, 2.064, -9.135], [1.973, 9.713, -9.067], [5.854, 1.994, -9.047], [5.831, 5.814, -9.031], [1.84, 5.897, -8.966], [6.038, 9.654, -9.011], [1.997, 0.025, -7.744], [5.907, 11.723, -7.723], [2.008, 3.939, -7.598], [5.764, 3.897, -7.594], [5.949, 7.75, -7.588], [1.901, 7.825, -7.56], [3.946, -0.005, -6.292], [3.894, 3.919, -6.168], [3.933, 7.835, -6.252], [0.021, -0.001, -6.298], [-0.029, 3.917, -6.276], [-0.007, 7.836, -6.167], [3.921, 1.96, -4.852], [3.921, 5.881, -4.852], [3.921, 9.802, -4.852], [0.0, 1.96, -4.852], [0.0, 5.881, -4.852], [0.0, 9.802, -4.852], [5.881, 9.802, -3.465], [5.881, 1.96, -3.465], [5.881, 5.881, -3.465], [1.96, 9.802, -3.465], [1.96, 1.96, -3.465], [1.96, 5.881, -3.465], [5.881, 0.0, -2.079], [5.881, 3.921, -2.079], [5.881, 7.841, -2.079], [1.96, 0.0, -2.079], [1.96, 3.921, -2.079], [1.96, 7.841, -2.079], [0.0, 7.841, -0.693], [0.0, 0.0, -0.693], [0.0, 3.921, -0.693], [3.921, 7.841, -0.693], [3.921, 0.0, -0.693], [3.921, 3.921, -0.693], [0.0, 9.802, 0.693], [0.0, 1.96, 0.693], [0.0, 5.881, 0.693], [3.921, 9.802, 0.693], [3.921, 1.96, 0.693], [3.921, 5.881, 0.693], [1.96, 5.881, 2.079], [1.96, 9.802, 2.079], [1.96, 1.96, 2.079], [5.881, 5.881, 2.079], [5.881, 9.802, 2.079], [5.881, 1.96, 2.079], [1.96, 7.841, 3.465], [1.96, 0.0, 3.465], [1.96, 3.921, 3.465], [5.881, 7.841, 3.465], [5.881, 0.0, 3.465], [5.881, 3.921, 3.465], [3.921, 3.921, 4.852], [3.921, 7.841, 4.852], [3.921, 0.0, 4.852], [7.841, 3.921, 4.852], [7.841, 7.841, 4.852], [7.841, 0.0, 4.852], [3.866, 5.895, 6.242], [3.892, 9.795, 6.26], [3.922, 1.949, 6.237], [7.847, 5.884, 6.248], [7.857, 9.782, 6.256], [7.887, 1.958, 6.22], [5.848, 5.874, 7.564], [5.922, 1.903, 7.556], [5.876, 9.766, 7.606], [1.976, 1.954, 7.658], [1.932, 5.91, 7.713], [1.947, 9.754, 7.719], [5.862, 3.877, 8.859], [5.986, 11.727, 8.97], [5.772, 7.799, 8.973], [1.964, -0.012, 9.06], [2.014, 3.921, 9.07], [1.852, 7.823, 9.246], [7.766, 3.982, 10.273], [4.03, 11.66, 10.298], [4.047, 3.84, 10.406], [0.021, 11.666, 10.502], [3.926, 7.711, 10.533], [7.56, 7.843, 10.544], [7.649, 2.095, 11.657], [4.344, 9.779, 11.72], [4.25, 1.791, 11.72], [7.16, 5.773, 11.727], [4.484, 5.681, 11.913], [6.904, 9.528, 12.231], [2.064, 2.3, 12.554], [0.628, 11.714, 13.262], [5.919, 1.997, 13.647], [2.968, 10.112, 13.697], [2.991, 4.128, 13.713], [0.454, 6.15, 13.819], [5.642, 7.923, 13.911], [5.634, 5.04, 14.72], [7.091, 0.945, 14.718], [1.698, 5.02, 14.718], [4.275, 8.944, 14.775], [3.037, 6.997, 14.847], [0.358, 8.826, 14.812], [3.22, 1.202, 14.764], [0.445, 3.008, 14.846], [5.634, 10.841, 14.874], [4.359, 5.974, 16.359], [1.776, 2.068, 16.366], [6.924, 4.012, 16.367], [6.958, 9.878, 16.414], [1.715, 7.914, 16.4], [4.359, 0.067, 16.417], [5.703, 2.008, 16.51], [0.399, 0.118, 16.527], [3.015, 4.046, 16.533], [3.057, 9.866, 16.541], [0.445, 5.902, 16.566], [5.604, 7.982, 16.619], [3.025, 6.945, 18.182], [3.054, 1.069, 18.109], [0.421, 8.906, 18.143], [5.647, 4.973, 18.12], [0.427, 3.021, 18.156], [5.651, 10.878, 18.164], [1.73, 10.87, 18.109], [1.73, 4.98, 18.106], [6.972, 1.058, 18.094], [4.316, 8.916, 18.131], [6.949, 6.944, 18.111], [4.347, 3.03, 18.095], [0.412, 5.958, 19.837], [0.433, 0.084, 19.82], [5.65, 7.919, 19.839], [3.046, 3.995, 19.816], [5.644, 2.044, 19.805], [3.029, 9.895, 19.827], [6.957, 9.885, 19.804], [6.961, 4.002, 19.792], [4.341, 0.086, 19.8], [1.727, 7.92, 19.797], [4.338, 5.962, 19.798], [1.724, 2.046, 19.797], [5.638, 4.983, 21.464], [5.664, 10.86, 21.46], [3.029, 6.935, 21.479], [0.422, 3.022, 21.452], [3.033, 1.059, 21.446], [0.424, 8.905, 21.464], [4.34, 8.904, 21.495], [4.343, 3.016, 21.484], [1.731, 10.865, 21.486], [6.951, 6.938, 21.483], [1.726, 4.98, 21.488], [6.956, 1.061, 21.489], [3.017, 3.99, 23.134], [3.039, 9.865, 23.121], [0.414, 5.975, 23.151], [5.651, 2.039, 23.107], [0.433, 0.102, 23.161], [5.644, 7.907, 23.132], [1.723, 7.922, 23.171], [1.725, 2.037, 23.195], [6.976, 9.883, 23.154], [4.329, 5.966, 23.165], [6.951, 3.991, 23.162], [4.345, 0.089, 23.169]]}}, {"contact_face": "(110)", "contact_strains_percent": [1.9, -3.9], "area_angstrom2": 92.2, "formula": "C44Ge54Si59Zr50", "electron_barrier_eV": 0.61, "hole_barrier_eV": 0.43, "interface_energy_J_per_m2": 1.15, "rough_electron_barriers_at_the_semiconductors_upper_and_lower_faces_from_the_field_in_its_middle_eV": [0.68, 0.53], "k_mesh": [6, 2, 1], "largest_force_eV_per_angstrom": 0.097, "relaxation_settled": true, "thickest_mixed_layer_angstrom": 0.6, "contact_atoms": 94, "contact_atoms_over_3.6_angstrom_from_the_semiconductors": 51, "structure_from_the_learned_potential": {"lattice_angstrom": [[3.921, 3.921, 0.0], [-11.762, 11.762, 0.0], [2.073, -3.309, 39.607]], "species": ["Zr", "Zr", "Zr", "Zr", "Zr", "Zr", "C", "C", "C", "C", "C", "C", "Zr", "Zr", "Zr", "Zr", "Zr", "Zr", "C", "C", "C", "C", "C", "C", "Si", "Si", "Si", "Si", "Zr", "Zr", "Ge", "Ge", "Ge", "Ge", "Ge", "Ge", "Si", "Si", "Si", "Si", "Si", "Si", "Ge", "Ge", "Ge", "Ge", "Ge", "Ge", "Si", "Si", "Si", "Si", "Si", "Si", "Ge", "Ge", "Ge", "Ge", "Ge", "Ge", "Si", "Si", "Si", "Si", "Si", "Si", "Ge", "Ge", "Ge", "Ge", "Ge", "Ge", "Si", "Si", "Si", "Si", "Si", "Si", "Ge", "Ge", "Ge", "Ge", "Ge", "Ge", "Si", "Si", "Si", "Si", "Si", "Si", "Ge", "Ge", "Ge", "Ge", "Ge", "Ge", "Si", "Si", "Si", "Si", "Si", "Si", "Ge", "Ge", "Ge", "Ge", "Ge", "Ge", "Si", "Si", "Si", "Si", "Si", "Si", "Ge", "Ge", "Ge", "Ge", "Ge", "Ge", "Si", "Si", "Si", "Si", "Si", "Si", "Ge", "Ge", "Si", "Ge", "Ge", "Ge", "Ge", "Si", "Si", "Si", "Si", "Si", "Si", "C", "Zr", "Zr", "Zr", "Zr", "C", "Zr", "Zr", "C", "C", "C", "C", "C", "C", "Zr", "Zr", "Zr", "Zr", "Zr", "Zr", "Zr", "Zr", "Zr", "Zr", "Zr", "Zr", "C", "C", "C", "C", "C", "C", "Zr", "Zr", "Zr", "Zr", "Zr", "Zr", "C", "C", "C", "C", "C", "C", "Zr", "Zr", "Zr", "Zr", "Zr", "Zr", "C", "C", "C", "C", "C", "C", "Zr", "Zr", "Zr", "Zr", "Zr", "Zr", "C", "C", "C", "C", "C", "C"], "cartesian_positions_angstrom": [[-8.167, 10.123, -15.046], [-7.511, 14.715, -15.019], [-4.907, 9.471, -15.016], [0.981, 3.607, -15.003], [-2.289, 4.251, -14.929], [-1.651, 8.795, -14.919], [1.333, 5.871, -14.891], [-1.975, 6.524, -14.881], [-5.28, 7.187, -14.87], [-4.591, 11.772, -14.874], [0.683, 1.298, -14.853], [-7.84, 12.423, -14.847], [-0.297, 6.184, -13.374], [-3.66, 6.847, -13.347], [-0.944, 1.636, -13.335], [-6.223, 12.1, -13.337], [-9.451, 12.758, -13.324], [-6.902, 7.515, -13.319], [-3.265, 9.127, -13.228], [-0.66, 3.921, -13.229], [-6.528, 9.839, -13.192], [-3.92, 4.546, -13.136], [2.595, 3.268, -13.122], [-9.821, 10.48, -13.082], [-8.138, 10.162, -12.226], [-4.879, 9.343, -12.222], [0.902, 3.731, -12.137], [-7.541, 14.878, -12.119], [-1.695, 8.64, -11.575], [-2.263, 4.326, -11.571], [0.074, 1.871, -10.632], [-0.064, 6.184, -10.527], [-7.804, 13.171, -10.506], [-3.724, 6.568, -10.47], [-3.96, 10.496, -10.232], [-7.883, 9.153, -10.118], [-1.956, 2.051, -9.192], [-9.776, 13.631, -9.173], [-5.738, 5.99, -9.07], [-1.917, 5.961, -9.008], [-5.989, 13.582, -8.97], [-5.895, 9.834, -8.928], [1.971, 3.92, -7.798], [-9.853, 11.729, -7.685], [-1.924, 3.932, -7.657], [-1.894, 7.922, -7.614], [-5.818, 7.866, -7.579], [-5.984, 11.733, -7.488], [-7.844, 7.837, -6.237], [-7.945, 11.754, -6.202], [0.05, 7.85, -6.236], [-3.868, 7.852, -6.224], [-0.044, 0.002, -6.288], [0.05, 3.923, -6.29], [-7.841, 9.802, -4.852], [-7.841, 13.722, -4.852], [-3.921, 5.881, -4.852], [-3.921, 9.802, -4.852], [0.0, 1.96, -4.852], [0.0, 5.881, -4.852], [-5.881, 5.881, -3.465], [-5.881, 9.802, -3.465], [1.96, 5.881, -3.465], [-1.96, 5.881, -3.465], [-9.802, 9.802, -3.465], [1.96, 1.96, -3.465], [-5.881, 7.841, -2.079], [-5.881, 11.762, -2.079], [-1.96, 3.921, -2.079], [-1.96, 7.841, -2.079], [-9.802, 11.762, -2.079], [1.96, 3.921, -2.079], [0.0, 7.841, -0.693], [-3.921, 7.841, -0.693], [0.0, 0.0, -0.693], [0.0, 3.921, -0.693], [-3.921, 11.762, -0.693], [-7.841, 11.762, -0.693], [-3.921, 5.881, 0.693], [-3.921, 9.802, 0.693], [0.0, 1.96, 0.693], [0.0, 5.881, 0.693], [-7.841, 9.802, 0.693], [-7.841, 13.722, 0.693], [1.96, 5.881, 2.079], [-1.96, 5.881, 2.079], [-9.802, 9.802, 2.079], [1.96, 1.96, 2.079], [-5.881, 5.881, 2.079], [-5.881, 9.802, 2.079], [-1.96, 3.921, 3.465], [-1.96, 7.841, 3.465], [-9.802, 11.762, 3.465], [1.96, 3.921, 3.465], [-5.881, 7.841, 3.465], [-5.881, 11.762, 3.465], [0.0, 0.0, 4.852], [0.0, 3.921, 4.852], [-3.921, 11.762, 4.852], [-7.841, 11.762, 4.852], [0.0, 7.841, 4.852], [-3.921, 7.841, 4.852], [0.012, 1.963, 6.238], [0.03, 5.882, 6.215], [-7.868, 9.796, 6.257], [-7.817, 13.71, 6.239], [-3.953, 5.881, 6.249], [-3.928, 9.807, 6.264], [-1.941, 5.876, 7.553], [-9.774, 13.686, 7.61], [-1.946, 1.978, 7.627], [-5.913, 9.806, 7.645], [-5.898, 13.693, 7.693], [-5.903, 5.88, 7.699], [2.03, 3.895, 8.951], [-1.92, 3.979, 8.975], [-1.953, 7.752, 9.002], [-9.833, 11.762, 9.062], [-5.918, 7.892, 9.079], [-5.966, 11.716, 9.107], [0.093, 3.941, 10.312], [-3.878, 3.976, 10.372], [-3.905, 7.762, 10.444], [-0.03, 0.107, 10.464], [-3.992, 11.725, 10.477], [-7.953, 11.79, 10.54], [0.54, 5.9, 11.625], [-3.228, 9.755, 11.674], [-4.416, 5.815, 11.834], [-8.188, 9.765, 11.881], [-0.04, 2.134, 11.894], [-8.056, 13.845, 11.893], [-1.752, 5.708, 12.315], [-6.216, 13.907, 13.461], [1.908, 2.719, 13.465], [-1.708, 3.534, 13.556], [-1.015, 8.037, 13.591], [-4.257, 8.873, 13.698], [-6.737, 9.358, 13.719], [-3.325, 3.812, 14.576], [-0.211, 0.985, 14.555], [0.36, 5.477, 14.593], [-8.633, 12.109, 14.606], [-6.117, 6.764, 14.68], [-2.512, 8.458, 14.653], [-5.317, 11.477, 14.702], [-2.941, 6.174, 14.753], [2.064, 5.154, 16.134], [-10.308, 12.361, 16.129], [-7.018, 11.743, 16.197], [-1.249, 5.802, 16.224], [-4.507, 6.493, 16.292], [-3.773, 11.085, 16.289], [-1.629, 3.541, 16.366], [-0.899, 8.09, 16.403], [1.754, 2.887, 16.36], [-6.709, 14.019, 16.379], [-4.06, 8.767, 16.459], [-7.35, 9.456, 16.448], [-2.844, 6.14, 18.022], [0.416, 5.473, 17.96], [-6.093, 6.837, 18.014], [-8.69, 12.064, 17.952], [-5.418, 11.411, 17.992], [-0.215, 0.941, 17.929], [-2.512, 8.441, 17.998], [-3.17, 3.845, 17.963], [-5.763, 9.126, 17.975], [-8.374, 14.342, 17.888], [-9.025, 9.785, 17.923], [0.11, 3.205, 17.894], [-0.874, 8.109, 19.678], [-1.527, 3.529, 19.654], [-4.139, 8.782, 19.69], [-6.746, 14.023, 19.65], [-7.398, 9.45, 19.679], [1.744, 2.897, 19.639], [-4.461, 6.481, 19.661], [-1.196, 5.814, 19.635], [-3.812, 11.077, 19.656], [-10.339, 12.38, 19.601], [-7.075, 11.737, 19.624], [2.075, 5.17, 19.603], [-2.83, 6.15, 21.32], [0.437, 5.497, 21.32], [-6.099, 6.819, 21.313], [-8.71, 12.06, 21.3], [-5.445, 11.408, 21.311], [-0.214, 0.937, 21.308], [-2.509, 8.444, 21.338], [-3.157, 3.858, 21.332], [-5.774, 9.113, 21.336], [-8.379, 14.338, 21.313], [-9.034, 9.773, 21.322], [0.111, 3.214, 21.321], [-0.872, 8.11, 22.982], [-1.527, 3.532, 22.987], [-4.137, 8.781, 22.973], [-6.749, 14.022, 22.973], [-7.404, 9.446, 22.975], [1.743, 2.903, 22.976], [-4.477, 6.49, 23.004], [-1.201, 5.822, 23.012], [-3.816, 11.073, 23.016], [-10.336, 12.375, 23.007], [-7.062, 11.726, 23.013], [2.07, 5.176, 23.015]]}, "structure_relaxed_in_r2scan": {"lattice_angstrom": [[3.921, 3.921, 0.0], [-11.762, 11.762, 0.0], [2.066, -3.286, 39.59]], "species": ["Zr", "Zr", "Zr", "Zr", "Zr", "Zr", "C", "C", "C", "C", "C", "C", "Zr", "Zr", "Zr", "Zr", "Zr", "Zr", "C", "C", "C", "C", "C", "C", "Si", "Si", "Si", "Si", "Zr", "Zr", "Ge", "Ge", "Ge", "Ge", "Ge", "Ge", "Si", "Si", "Si", "Si", "Si", "Si", "Ge", "Ge", "Ge", "Ge", "Ge", "Ge", "Si", "Si", "Si", "Si", "Si", "Si", "Ge", "Ge", "Ge", "Ge", "Ge", "Ge", "Si", "Si", "Si", "Si", "Si", "Si", "Ge", "Ge", "Ge", "Ge", "Ge", "Ge", "Si", "Si", "Si", "Si", "Si", "Si", "Ge", "Ge", "Ge", "Ge", "Ge", "Ge", "Si", "Si", "Si", "Si", "Si", "Si", "Ge", "Ge", "Ge", "Ge", "Ge", "Ge", "Si", "Si", "Si", "Si", "Si", "Si", "Ge", "Ge", "Ge", "Ge", "Ge", "Ge", "Si", "Si", "Si", "Si", "Si", "Si", "Ge", "Ge", "Ge", "Ge", "Ge", "Ge", "Si", "Si", "Si", "Si", "Si", "Si", "Ge", "Ge", "Si", "Ge", "Ge", "Ge", "Ge", "Si", "Si", "Si", "Si", "Si", "Si", "C", "Zr", "Zr", "Zr", "Zr", "C", "Zr", "Zr", "C", "C", "C", "C", "C", "C", "Zr", "Zr", "Zr", "Zr", "Zr", "Zr", "Zr", "Zr", "Zr", "Zr", "Zr", "Zr", "C", "C", "C", "C", "C", "C", "Zr", "Zr", "Zr", "Zr", "Zr", "Zr", "C", "C", "C", "C", "C", "C", "Zr", "Zr", "Zr", "Zr", "Zr", "Zr", "C", "C", "C", "C", "C", "C", "Zr", "Zr", "Zr", "Zr", "Zr", "Zr", "C", "C", "C", "C", "C", "C"], "cartesian_positions_angstrom": [[-8.147, 10.087, -15.04], [-7.49, 14.688, -15.013], [-4.899, 9.455, -15.036], [1.001, 3.584, -15.037], [-2.269, 4.223, -14.962], [-1.651, 8.772, -14.942], [1.352, 5.842, -14.9], [-1.964, 6.504, -14.888], [-5.273, 7.168, -14.861], [-4.574, 11.745, -14.875], [0.704, 1.281, -14.857], [-7.817, 12.396, -14.857], [-0.284, 6.155, -13.389], [-3.642, 6.824, -13.324], [-0.929, 1.617, -13.349], [-6.216, 12.074, -13.342], [-9.437, 12.728, -13.319], [-6.868, 7.483, -13.324], [-3.272, 9.093, -13.228], [-0.629, 3.894, -13.243], [-6.518, 9.807, -13.19], [-3.906, 4.515, -13.17], [2.594, 3.244, -13.104], [-9.823, 10.443, -13.111], [-8.137, 10.191, -12.203], [-4.87, 9.279, -12.205], [0.918, 3.741, -12.129], [-7.518, 14.907, -12.089], [-1.624, 8.546, -11.584], [-2.274, 4.34, -11.607], [0.111, 1.876, -10.624], [-0.054, 6.155, -10.529], [-7.791, 13.197, -10.462], [-3.74, 6.576, -10.473], [-4.029, 10.512, -10.248], [-7.93, 9.173, -10.099], [-1.961, 2.043, -9.154], [-9.766, 13.645, -9.123], [-5.767, 5.986, -9.09], [-1.927, 5.977, -9.013], [-6.001, 13.613, -8.918], [-5.924, 9.839, -8.907], [1.971, 3.921, -7.765], [-9.85, 11.746, -7.649], [-1.935, 3.948, -7.669], [-1.917, 7.924, -7.631], [-5.824, 7.851, -7.586], [-5.984, 11.741, -7.474], [-7.844, 7.836, -6.23], [-7.94, 11.754, -6.184], [0.034, 7.858, -6.245], [-3.87, 7.851, -6.217], [-0.04, -0.0, -6.269], [0.03, 3.924, -6.288], [-7.841, 9.802, -4.852], [-7.841, 13.722, -4.852], [-3.921, 5.881, -4.852], [-3.921, 9.802, -4.852], [0.0, 1.96, -4.852], [0.0, 5.881, -4.852], [-5.881, 5.881, -3.465], [-5.881, 9.802, -3.465], [1.96, 5.881, -3.465], [-1.96, 5.881, -3.465], [-9.802, 9.802, -3.465], [1.96, 1.96, -3.465], [-5.881, 7.841, -2.079], [-5.881, 11.762, -2.079], [-1.96, 3.921, -2.079], [-1.96, 7.841, -2.079], [-9.802, 11.762, -2.079], [1.96, 3.921, -2.079], [0.0, 7.841, -0.693], [-3.921, 7.841, -0.693], [0.0, 0.0, -0.693], [0.0, 3.921, -0.693], [-3.921, 11.762, -0.693], [-7.841, 11.762, -0.693], [-3.921, 5.881, 0.693], [-3.921, 9.802, 0.693], [0.0, 1.96, 0.693], [0.0, 5.881, 0.693], [-7.841, 9.802, 0.693], [-7.841, 13.722, 0.693], [1.96, 5.881, 2.079], [-1.96, 5.881, 2.079], [-9.802, 9.802, 2.079], [1.96, 1.96, 2.079], [-5.881, 5.881, 2.079], [-5.881, 9.802, 2.079], [-1.96, 3.921, 3.465], [-1.96, 7.841, 3.465], [-9.802, 11.762, 3.465], [1.96, 3.921, 3.465], [-5.881, 7.841, 3.465], [-5.881, 11.762, 3.465], [0.0, 0.0, 4.852], [0.0, 3.921, 4.852], [-3.921, 11.762, 4.852], [-7.841, 11.762, 4.852], [0.0, 7.841, 4.852], [-3.921, 7.841, 4.852], [0.009, 1.964, 6.235], [0.026, 5.882, 6.202], [-7.876, 9.796, 6.258], [-7.82, 13.71, 6.238], [-3.962, 5.879, 6.246], [-3.936, 9.807, 6.26], [-1.943, 5.864, 7.528], [-9.777, 13.696, 7.602], [-1.957, 1.976, 7.608], [-5.92, 9.814, 7.637], [-5.906, 13.7, 7.697], [-5.916, 5.872, 7.689], [2.013, 3.907, 8.942], [-1.931, 3.971, 8.954], [-1.974, 7.732, 8.976], [-9.846, 11.778, 9.055], [-5.933, 7.889, 9.058], [-5.976, 11.721, 9.109], [0.075, 3.947, 10.299], [-3.899, 3.952, 10.334], [-3.926, 7.745, 10.426], [-0.051, 0.116, 10.461], [-3.994, 11.744, 10.472], [-7.971, 11.794, 10.542], [0.561, 5.9, 11.607], [-3.251, 9.747, 11.641], [-4.557, 5.782, 11.791], [-8.216, 9.777, 11.896], [0.001, 2.16, 11.905], [-8.07, 13.86, 11.886], [-1.742, 5.706, 12.289], [-6.258, 13.906, 13.48], [1.93, 2.736, 13.501], [-1.646, 3.59, 13.556], [-0.982, 8.064, 13.576], [-4.268, 8.917, 13.675], [-6.751, 9.375, 13.724], [-3.296, 3.84, 14.572], [-0.186, 0.94, 14.559], [0.398, 5.519, 14.595], [-8.646, 12.093, 14.633], [-6.115, 6.803, 14.684], [-2.466, 8.478, 14.65], [-5.333, 11.489, 14.705], [-2.918, 6.191, 14.724], [2.083, 5.155, 16.11], [-10.293, 12.356, 16.152], [-7.017, 11.742, 16.206], [-1.236, 5.809, 16.191], [-4.482, 6.513, 16.28], [-3.76, 11.087, 16.3], [-1.606, 3.547, 16.375], [-0.894, 8.113, 16.402], [1.756, 2.875, 16.36], [-6.697, 14.011, 16.396], [-4.051, 8.77, 16.442], [-7.353, 9.454, 16.464], [-2.838, 6.147, 18.028], [0.421, 5.482, 17.993], [-6.076, 6.839, 18.023], [-8.687, 12.059, 17.987], [-5.403, 11.402, 18.019], [-0.206, 0.937, 17.957], [-2.504, 8.451, 17.979], [-3.149, 3.849, 17.951], [-5.759, 9.122, 17.971], [-8.376, 14.344, 17.877], [-9.012, 9.78, 17.93], [0.116, 3.21, 17.886], [-0.866, 8.111, 19.673], [-1.529, 3.53, 19.652], [-4.12, 8.782, 19.686], [-6.735, 14.02, 19.659], [-7.38, 9.446, 19.69], [1.747, 2.898, 19.641], [-4.455, 6.482, 19.649], [-1.192, 5.82, 19.624], [-3.801, 11.077, 19.65], [-10.337, 12.379, 19.604], [-7.064, 11.739, 19.625], [2.073, 5.175, 19.6], [-2.819, 6.15, 21.307], [0.442, 5.495, 21.31], [-6.086, 6.819, 21.304], [-8.703, 12.058, 21.289], [-5.43, 11.405, 21.307], [-0.214, 0.939, 21.294], [-2.499, 8.448, 21.324], [-3.154, 3.862, 21.316], [-5.762, 9.112, 21.324], [-8.371, 14.34, 21.3], [-9.025, 9.77, 21.309], [0.117, 3.214, 21.303], [-0.868, 8.113, 22.958], [-1.524, 3.532, 22.963], [-4.13, 8.782, 22.948], [-6.737, 14.016, 22.942], [-7.388, 9.442, 22.958], [1.746, 2.903, 22.943], [-4.464, 6.485, 22.991], [-1.198, 5.821, 22.988], [-3.804, 11.073, 23.01], [-10.329, 12.379, 22.982], [-7.056, 11.731, 22.993], [2.073, 5.177, 22.996]]}}], "notes_on_the_results": {"notes": ["at hole barriers under 0.13 eV the Fermi level is inside r²SCAN's own valence band, whose holes may hold the barrier up", "the search could add or remove atoms at the chemical potentials given, as if from a reservoir, and the interface energy includes what that gained; had the two crystals been their only source, with pure elements left over, the same cells would give 1.85 J/m², or less if those elements reacted in turn"]}, "run_times": ["structure search with the learned potential PET-MAD, 4 runs (95 to 207 atoms): 324 to 959 s each on 16 vCPUs (AMD EPYC, Intel Xeon).", "r²SCAN relaxation in our DFT code, 3 runs (95 to 207 atoms): 135 to 433 s each on 16 vCPUs (AMD EPYC, Intel Xeon).", "r²SCAN single point in our DFT code (95 atoms): 324 s on 16 vCPUs (Intel Xeon).", "r²SCAN single point in our DFT code (207 atoms): 224 s on 16 vCPUs (Intel Xeon).", "r²SCAN single point in our DFT code (207 atoms): 128 s on 60 vCPUs (AMD EPYC)."]}